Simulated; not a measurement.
{"formula": "MnRhCuZn", "space_group": "I-4m2", "property": "magnetocrystalline anisotropy and orbital moments", "method": {"name": "r²SCAN with spin–orbit coupling, in the projected form, by second variation, summed by tetrahedra", "program": "dft", "known_error": "On 20 ferromagnetic metals in our tests, given their measured structures and orders, it had the measured easy direction for 16 and the anisotropy constant within a factor of two for 10, but another order can reverse its sign. r²SCAN has no unique form for spins that can tilt. On 60 random magnets with small cells, in the DFT code but with smearing, older PAW data and coarser k-meshes, the spin–orbit part in its multicollinear form, which we trust less, differed from the projected form's by a median of 21%, and had the other sign for 6. In the projected form, second variation came within 10% of self-consistent runs for 56 of the 58 of those that had both."}, "notes": ["The remaining notes are on the crystal's structure and ground state.", "r²SCAN can give a metal moments that are too large, or that the real one lacks, and can choose the wrong order."], "caution": "Some of these results are doubtful; see the notes after them.", "structure": {"cell": {"a": 3.873, "c": 7.012}, "sites": [["Mn", "2a", 0, 0, 0], ["Rh", "2c", 0, 0.5, 0.25], ["Cu", "2d", 0, 0.5, 0.75], ["Zn", "2b", 0, 0, 0.5]], "relaxed_in": "r²SCAN", "starting_structure": "a calculated one from the Open Quantum Materials Database"}, "values": {"anisotropy_constant_MJ_per_m3": -0.12, "anisotropy_energy_meV_per_magnetic_atom": -0.039, "easy_plane_at_right_angles_to": "c", "direction_is_clear_of_the_k_point_error": true, "orbital_moments_μB": {"spins along c": {"Mn": 0.017}, "spins along a": {"Mn": 0.02}}}, "ground_state": {"method": "r²SCAN", "program": "dft", "energy_above_hull_meV_per_atom": 12, "magnetic_order": "antiferromagnetic"}, "notes_on_the_results": {"notes": ["In the calculated order, spins are parallel out to 3.87 Å, and opposed in all of the Mn–Mn pairs at 4.45 Å and in none at 5.48 Å. The real crystal's pattern can be another.", "Spin–orbit coupling is added to the collinear state by second variation. In r²SCAN the spin moments within atomic spheres are Mn ±3.83, Zn ±0.04 μB.", "The spins lie in the plane at right angles to c. Along c they cost 0.0387 meV per magnetic atom more, so K = −0.118 MJ/m³, to within about 0.020 from the k-points and how they are summed.", "In meV per magnetic atom, the energy along a less that along c is made of +0.039 from spin–orbit coupling in second variation with smearing, −0.004 from removing the smearing and −0.074 from the dipolar fields between the atoms (without a sample's shape). Half the change in each element's spin–orbit energy is Mn −0.134, Rh +0.178, Cu +0.004, Zn −0.007. That splits what two elements cause together equally between them, and would add up to the first part if second order were exact.", "Orbital moments are means over a site's atoms, projected on orthogonalised (Löwdin) atomic orbitals, in second variation, and positive where parallel to the atom's spin.", "The elements' parts nearly cancel, so second variation may be far off a self-consistent result.", "The dipolar part is summed over the spin density of the run without spin–orbit coupling. It leaves out each atom's field on itself, taking an atom to be all the points that lie nearest to it.", "In its projected form, r²SCAN sees the spin density only along the direction that is being tested, so a tilt of the spins away from that direction has no exchange field.", "The finest k-mesh has 3,456 points. The directions' energies are summed on it by tetrahedra, which have no smearing but converge more slowly with the k-mesh. The density, the spin and orbital moments and the elements' shares have a Gaussian smearing of 0.1 eV. The PAW data and the cutoff, of 528 eV, are the defaults of the DFT code.", "The anisotropy is for 0 K, and includes the dipolar energy. We haven't tested the orbital moments against measurements. The anisotropy belongs to the distorted crystal, and can be quite different in space group F-43m, with which the relaxation began.", "The remaining notes are on the crystal's structure and ground state.", "The crystal's relaxation began in space group F-43m with 4 atoms in the primitive cell, and didn't keep that symmetry.", "Against the structure on which the magnetic orders were first compared, the lowest one's relaxation strains the crystal by up to 16.1%."]}, "run_times": {"this_property": ["r²SCAN single point (8 atoms, 432 k-points, spin-polarised): 33 s on 4 vCPUs (Intel Xeon).", "NumPy and SciPy, dipolar sum over the spin density: 5 s on 4 vCPUs (Intel Xeon).", "r²SCAN single point with force-theorem magnetic anisotropy, continued from the converged state (8 atoms, 432 k-points, 3,456-point k-mesh for the non-self-consistent bands, spin-polarised): 5.1 min on 4 vCPUs (Intel Xeon).", "Together these used 23 vCPU-minutes."]}}